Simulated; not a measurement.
{"formula": "C24H20Mn3N10O10", "space_group": "P-1", "property": "Bader charges", "method": {"name": "r²SCAN+rVV10, with Bader's analysis of the density", "program": "our DFT code", "known_error": "In our tests on over 100 crystals, our DFT code's and VASP's mean charges of an element differed by 0.01 e in the median, and by about 0.3 e at most, in perchlorates, where our DFT code's match a calculation with all the electrons."}, "notes": ["Sites are numbered by element in the order of the structure's list, and are given only where an element's atoms differ by 0.05 e or more.", "A Bader charge is not an oxidation state: in a salt it's usually smaller, and in an alloy it also counts how the atoms share the space.", "Our own script averages the atoms' charges, and gives any maximum of the density on a bond between two like atoms of a non-metal or metalloid to those atoms.", "The remaining notes are on the crystal's structure and ground state.", "r²SCAN makes azides too stable beside N₂. So an azide can seem stable though the real one would release energy by giving off N₂.", "Without a U, the gap in r²SCAN+rVV10 of a compound with moments on an open d shell can be several times too narrow.", "r²SCAN+rVV10 can choose the wrong magnetic order, or give one to a crystal that really has none."], "caution": "The crystal's structure or ground state is in some doubt; see the notes after the results.", "values": {"mean_charges_e": {"Mn": 1.58, "C": 0.46, "O": -1.29, "N": -0.7, "H": 0.2}, "charges_of_unlike_sites_e": {"C1": -0.01, "C2": 0.53, "C3": -0.01, "C4": 1.74, "C5": 0.01, "C6": 0.56, "C7": 0.55, "C8": -0.02, "C9": 1.73, "C10": -0.04, "C11": 0.53, "C12": -0.03, "N1": -1.35, "N2": -0.48, "N3": -0.23, "N4": -0.09, "N5": -1.35, "H1": 0.08, "H2": 0.1, "H3": 0.05, "H4": 0.1, "H5": 0.11, "H6": 0.64, "H7": 0.13, "H8": 0.07, "H9": 0.12, "H10": 0.63}, "mean_basin_volumes_Å3": {"Mn": 9.9, "C": 9.5, "O": 15.5, "N": 14.0, "H": 5.2}}, "structure": {"cell": {"a": 6.427, "b": 10.026, "c": 11.469, "alpha": 72.08, "beta": 75.03, "gamma": 86.02}, "sites": [["Mn", "1a", 0, 0, 0], ["Mn", "2i", 0.2694, 0.1637, 0.1801], ["C", "2i", 0.0095, 0.4918, 0.6664], ["C", "2i", 0.0179, 0.3827, 0.305], ["C", "2i", 0.0814, 0.6293, 0.2416], ["C", "2i", 0.1455, 0.0212, 0.7032], ["C", "2i", 0.194, 0.6209, 0.123], ["C", "2i", 0.2122, 0.4906, 0.1021], ["C", "2i", 0.2771, 0.084, 0.467], ["C", "2i", 0.2709, 0.1138, 0.5786], ["C", "2i", 0.3037, 0.7465, 0.0222], ["C", "2i", 0.3786, 0.2337, 0.5706], ["C", "2i", 0.4858, 0.2793, 0.346], ["C", "2i", 0.4873, 0.3172, 0.4522], ["O", "2i", 0.0289, 0.9272, 0.7008], ["O", "2i", 0.1643, 0.0463, 0.8017], ["O", "2i", 0.2639, 0.8655, 0.0403], ["O", "2i", 0.3945, 0.952, 0.2088], ["O", "2i", 0.434, 0.7274, 0.9265], ["N", "2i", 0.1286, 0.3732, 0.1915], ["N", "2i", 0.1844, 0.1756, 0.0046], ["N", "2i", 0.2763, 0.2641, 0.9111], ["N", "2i", 0.3665, 0.35, 0.8228], ["N", "2i", 0.3806, 0.165, 0.3528], ["H", "2i", 0.0479, 0.7151, 0.6257], ["H", "2i", 0.0669, 0.7297, 0.2599], ["H", "2i", 0.1005, 0.4891, 0.5734], ["H", "2i", 0.1944, -0.0077, 0.4693], ["H", "2i", 0.3012, 0.4804, 0.0112], ["H", "2i", 0.3648, 0.9129, 0.146], ["H", "2i", 0.3755, 0.2609, 0.6555], ["H", "2i", 0.429, 0.5878, 0.5594], ["H", "2i", 0.4329, 0.6574, 0.7482], ["H", "2i", 0.449, 0.0486, 0.804]], "relaxed_in": "r²SCAN+rVV10", "starting_structure": "a measured one from the Crystallography Open Database"}, "ground_state": {"method": "r²SCAN+rVV10", "program": "our DFT code", "energy_above_hull_meV_per_atom": 233, "magnetic_order": "ferrimagnetic", "kind_of_order_is_decided_in_this_method": false}, "notes_on_the_results": {"notes": ["The basins leave out 3% of the cell, where the density is under 0.001 electrons per bohr³.", "The remaining notes are on the crystal's structure and ground state.", "Its volume ends 8% smaller than in the measured structure from which it began.", "The magnetic order is undecided, since the lowest states are too close to rank with confidence."]}, "run_times": {"this_property": ["Our DFT code, r²SCAN+rVV10 single point with Bader charges (67 atoms, 72 k-points, spin-polarised): 3.1 min on 16 vCPUs (AMD EPYC)."]}}